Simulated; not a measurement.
{"formula": "ScZr2Ga9", "space_group": "P4/mmm", "property": "optical response and colour of a metal", "method": {"name": "r²SCAN", "program": "dft", "known_error": "In our tests on 21 metals, its reflectance near 633 nm missed the measured one by 4 percentage points in the median, but by 19 to 28 in copper, TiN and AuAl₂, and in an earlier test by 38 in VN."}, "notes": ["The spectrum is that of independent particles, without local fields or spin–orbit coupling. The free electrons' damping isn't calculated, but taken as 0.1 eV. The transitions between bands are smeared by 0.1 eV, and their lifetimes, which would smooth peaks and dips, are left out.", "A reflectance is a flat surface's at normal incidence, and the colour is that of its mirror reflection in daylight. They and ε are means over polarisations. The film is free-standing and has that mean ε, and the sunlight is AM1.5G. The sphere is far smaller than the wavelength, and a value for a range is a mean over photon energy. The dip is the lowest clear local minimum from 390 to 750 nm, and its place is only rough.", "The lowest plasmon is taken as the first energy at which ε₁ rises through zero with an ε₂ under 2, or under 5 if that zero is sharp. The strongest peak of energy loss can lie far higher. Over 8 eV ε₁ often grazes zero, so the plasmon can be many eV wide, and another zero could have counted. Its energy hasn't been tested against measurement."], "structure": {"cell": {"a": 4.074, "c": 12.304}, "sites": [["Sc", "1a", 0, 0, 0], ["Zr", "2g", 0, 0, 0.3336], ["Ga", "1c", 0.5, 0.5, 0], ["Ga", "2e", 0, 0.5, 0.5], ["Ga", "2h", 0.5, 0.5, 0.3322], ["Ga", "4i", 0, 0.5, 0.1643]], "relaxed_in": "r²SCAN", "starting_structure": "a calculated one from the Alexandria database"}, "values": {"unscreened_plasma_energy_of_free_electrons_eV": 6.44, "polarisation_of_plasmon_and_onset": "none, as they are those of the mean ε", "lowest_plasmon_eV": 15.0, "interband_onset_eV": null, "reflectance_percent": {"450 nm": 63, "550 nm": 59, "633 nm": 57, "650 nm": 57}, "permittivity_at_633_nm": {"ε1": -2.1, "ε2": 21}, "dip_in_reflectance": {"wavelength_nm": 620, "reflectance_percent": 56}, "interband_ε2": {"0.5 eV": 95, "0.75 eV": 39, "1 eV": 27, "1.25 eV": 25, "1.5 eV": 21, "2 eV": 21, "3 eV": 17, "5 eV": 12}, "plasmonic_quality_−ε1/ε2_at_633_nm": 0.1, "colour_CIELAB": {"L*": 81, "a*": -1, "b*": -4, "C*": 4}, "sunlight_absorbed_by_an_opaque_piece_percent": 31, "daylight_through_a_10_nm_film_percent": 17, "width_of_hyperbolic_range_eV": 0.0, "absorption_of_a_small_sphere_in_water_um2_per_um3": {"400 to 700 nm": 12, "700 to 1350 nm": 4.5}, "mean_interband_ε2_from_800_to_2500_nm": 35}, "ground_state": {"method": "r²SCAN", "program": "dft", "energy_above_hull_meV_per_atom": 22, "magnetic_order": "none"}, "notes_on_the_results": {"notes": ["With the transitions between bands, the lowest plasmon lies at 15.00 eV, where the mean ε₁ rises through zero and ε₂, with the free electrons' part, is 0.15.", "Up to 8 eV, the mean ε₂ of the transitions between bands has a local peak of 25 at 2.4 eV. It is already over 1 at 0.3 eV, the lowest energy that is looked at, so no onset is given. A clear window, in which it stays under 1 just above the plasmon, is looked for only where the plasmon lies under 5 eV.", "The absorption of a small sphere of it in water has no strong, clear peak between 0.5 and 5 eV, but rises to 45 μm² per μm³ by 5 eV. The sphere's plasmon needs ε₁ near −3.5 and a small ε₂."]}, "run_times": {"this_property": ["r²SCAN single point with independent-particle optics (12 atoms, 288 k-points, 154 bands, k·p interpolation between the k-points): 2.6 min on 4 vCPUs (AMD EPYC)."]}}